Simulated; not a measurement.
{"formula": "CsTa(PO4)2", "space_group": "C2/m", "property": "band gap under pressure", "method": {"name": "r²SCAN, from cells of slightly less and more volume with the shape and atoms relaxed, at 0 K", "program": "dft", "known_error": "In our tests of r²SCAN on nine mostly stiff crystals without moments, the gap's dE/d ln V was on average 1.0 eV from the measured one and its dE/dP 7 meV per GPa, though a soft crystal's error per GPa can be many times that."}, "notes": ["The slopes leave out spin–orbit coupling, which can change them.", "The remaining notes are on the crystal's structure and ground state.", "In a wide-gap oxide of Ti, V, Nb, Ta, Mo or W, the gap in r²SCAN is typically 0 to 15% below the measured edge of absorption, by our tests."], "caution": "Some of these results are doubtful; see the notes after them.", "structure": {"cell": {"a": 8.737, "b": 5.246, "c": 8.879, "beta": 93.39}, "sites": [["Cs", "2a", 0, 0, 0], ["Ta", "2c", 0, 0, 0.5], ["P", "4i", 0.3563, 0, 0.6922], ["O", "4i", 0.2113, 0, 0.5813], ["O", "4i", 0.322, 0, 0.8531], ["O", "8j", 0.0486, 0.2636, 0.3521]], "relaxed_in": "r²SCAN", "starting_structure": "a calculated one from the Materials Project"}, "values": {"gap_slope_with_pressure_meV_per_GPa": 43.0, "gap_slope_with_log_volume_eV": -1.07, "least_direct_gap_slope_with_log_volume_eV": -1.58, "hydrostatic_bulk_modulus_GPa": 24.9}, "ground_state": {"method": "r²SCAN", "program": "dft", "energy_above_hull_meV_per_atom": 0, "band_gap_eV": 3.98, "band_gap_with_spin_orbit_eV": 3.9, "magnetic_order": "none"}, "notes_on_the_results": {"notes": ["With 2% less and more volume (steps of 0.02 in ln V), and the shape and atoms relaxed, the pressure changes by +0.52 and −0.48 GPa, which is a bulk modulus of 24.9 GPa. Each 1% of volume changes a by 0.34%, b by 0.03% and c by 0.61%, and the angles too.", "The r²SCAN gap changes by +21 meV when squeezed and by −22 meV when stretched, so dE/d ln V is −1.07 eV and dE/dP is 43.0 meV per GPa.", "The least direct gap changes by +31 meV when squeezed and by −33 meV when stretched, so its dE/d ln V is −1.58 eV and its dE/dP is 63.4 meV per GPa.", "Its elastic constants didn't settle whether the structure is mechanically stable, and these results are for it with its symmetry kept."]}, "run_times": {"this_property": ["r²SCAN relaxation in a fixed cell, 9 runs (12 atoms, 180 k-points): from 9 s (1 step) to 20 s (7 steps) on 16 vCPUs (AMD EPYC), summing to 2.0 min.", "r²SCAN single point with band energies, 3 runs (12 atoms, 50 k-points, bands at 43 k-points): 11 to 12 s each on 4 vCPUs (AMD EPYC), summing to 35 s.", "Together these used 34 vCPU-minutes."]}}